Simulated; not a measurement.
{"formula": "Sc2O3", "space_group": "R-3c", "property": "surface energy and band edges", "of": {"face": "(0 0 0 1)", "termination": "Sc, with 3 O at 0.86 Å beneath it as cut"}, "method": {"name": "r²SCAN on a slab, with HSE06 for the band edges that are marked so", "program": "dft", "known_error": "In our tests on ten faces, ionisation energies were on average 0.4 eV off in HSE06 and 0.8 in r²SCAN, and up to 1.1 and 1.7 too low (MgO), and seven faces' affinities 0.3 and 0.4 eV off on average, and up to 0.9 and 1.2; the surface energy is untested."}, "notes": ["The band edges are the crystal's own, and leave out the face's states in the gap.", "The cut breaks 24.4 Sc–O (2.19 Å) bonds per nm², for the two new faces together.", "The slab is bare and stoichiometric. A learned potential (PET-OMat) chose its cut and starting positions, from which r²SCAN relaxed it, with its middle held. A reconstruction may have been missed.", "The remaining notes are on the crystal's structure and ground state.", "The gap in r²SCAN is typically 20 to 30% too narrow, by our tests."], "caution": "Some of these results are doubtful; see the notes after them.", "values": {"surface_energy_J_per_m2": 1.72, "ionisation_energy_eV": 4.89, "electron_affinity_eV": 0.14, "ionisation_energy_hse06_eV": 5.55, "electron_affinity_hse06_eV": -0.48, "gap_at_face_eV": 3.85, "empty_surface_states_below_conduction_bottom_eV": 0.91, "tensile_surface_stress_averaged_over_directions_N_per_m": -1.7, "outer_atoms_move_out_from_slab_middle_A": {"Sc": -0.48}}, "structure": {"cell": {"a": 5.333, "c": 14.222}, "sites": [["Sc", "12c", 0, 0, 0.1441], ["O", "18e", 0.2992, 0, 0.25]], "relaxed_in": "r²SCAN", "starting_structure": "a calculated one from the Materials Project", "slab": {"atoms": 50, "thickness_A": 23.7, "surface_cell": {"a": 5.33, "b": 5.33, "gamma": 120.0}}}, "ground_state": {"method": "r²SCAN", "program": "dft", "energy_above_hull_meV_per_atom": 37, "magnetic_order": "none"}, "notes_on_the_results": {"notes": ["The lowest of the face's empty states lies only 1.05 eV under the vacuum level, and so may reach well outside the face.", "The remaining notes are on the crystal's structure and ground state.", "The crystal lies 37 meV per atom above another structure of this formula, a measured one (COD 4501808) in space group Ia-3."]}, "run_times": {"this_property": ["The learned potential PET-OMat, first guess at the structure, which DFT may not use (10 atoms): 8 s on 4 vCPUs (Intel Xeon).", "The learned potential PET-OMat, screening and relaxations of candidate slabs, 3 runs (at most 128 atoms): from 40 s (1 face) to 6.3 min (13 faces) on 16 vCPUs, summing to 7.7 min.", "r²SCAN relaxation in a fixed cell (30 atoms, 12 k-points, cell with vacuum, 4 steps): 24 s on 4 vCPUs (Intel Xeon 6975P-C).", "r²SCAN single point, 3 runs: from 5 s (10 atoms, 112 k-points) to 22 s (30 atoms, 16 k-points, cell with vacuum) on 4 vCPUs, summing to 32 s.", "r²SCAN relaxation in a fixed cell, 5 runs (cell with vacuum): from 12 s (30 atoms, 16 k-points, 6 steps) to 27 s (50 atoms, 12 k-points, 7 steps) on 16 vCPUs (AMD EPYC), summing to 89 s.", "r²SCAN single point, 4 runs (16 k-points, cell with vacuum): from 9 s (30 atoms) to 18 s (50 atoms) on 16 vCPUs (AMD EPYC), summing to 53 s.", "r²SCAN single point, 5 runs: from 6 s (10 atoms, 96 k-points) to 13 s (30 atoms, 9 k-points, cell with vacuum) on 4 vCPUs (AMD EPYC), summing to 48 s.", "r²SCAN single point with band energies, 3 runs (50 atoms, 16 k-points, cell with vacuum): from 14 s (bands at 14 k-points) to 37 s (bands at 38 k-points) on 16 vCPUs (AMD EPYC), summing to 81 s.", "r²SCAN single point with band energies, 2 runs (10 atoms, bands at 1 k-point): 3 s (50 k-points) and 3 s (4×4×4 k-mesh) on 4 vCPUs (AMD EPYC).", "HSE06 single point with band energies (10 atoms, 50 k-points, bands at 2 k-points): 9 s on 16 vCPUs (AMD EPYC).", "HSE06 single point, 3 runs (30 atoms, 9 k-points, cell with vacuum): 27 to 31 s each on 16 vCPUs (AMD EPYC), summing to 86 s.", "Together these used 3.6 vCPU-hours.", "These runs were for 3 cuts of its faces together."]}}